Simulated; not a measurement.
{"formula": "Ga3AlAs4", "space_group": "P-43m", "property": "a dopant's or impurity's charge states, levels and formation energy", "of": {"defect": "Pb on Ga's site"}, "series": ["Guests on Ga's site in Ga3AlAs4 (P-43m)", "Pb on Ga's site in different crystals"], "results": {"r²SCAN": {"method": {"name": "r²SCAN supercell at one k-point, searched from several starting structures in PBEsol, corrected for its size, and set against HSE06's band edges, with the energies of the states that are stable or nearly so from a larger supercell of 96 atoms at four k-points", "program": "VASP 6.6.1 for the supercells and the alignment of the band edges, and our DFT code for the host's permittivities, gap in HSE06 and competing phases, with our own scripts for the search, the relaxations and the size correction", "known_error": "As it's run here, 16 levels of single donors were 0.12 eV from measured ones on average, or 39% of their mean depth. It gave no value for 4 more, which may be the harder ones. The tests of the method as it's run here weren't blind: the calculation, and our rules for which values count, were refined after results on those cases had been seen, though nothing was fitted to them. With earlier builds and no larger supercell, a blind test missed our pass mark on 20 donors, whose depths were 0.15 eV from measured ones on average (75% of the mean depth). Formation energies were checked only for 8 interstitial 3d metals in Si, and were 0.43 eV (16%) from measured ones on average, and mostly too low.", "formation_energies": "They are VASP's, all raised by 0.01 eV, which is our DFT code's difference from it on single points at a charge of +1, each with its own elements. That is because VASP's PAW files here are lighter."}, "values": {"host_band_gap_in_HSE06_eV": 1.67, "stable_charges": [1, 0, -1], "transition_levels": [{"charges": "+1/0", "above_valence_band_eV": 1.23, "below_conduction_band_eV": 0.44}, {"charges": "0/-1", "above_valence_band_eV": 1.65, "below_conduction_band_eV": 0.02}], "formation_energy_with_fermi_level_at_valence_band_top_eV": {"+1": 0.15, "0": 1.38, "-1": 3.03}, "formation_energy_with_fermi_level_in_mid_gap_eV": 0.99, "growth_for_these_energies": {"favours_the_defect": "most", "chemical_potentials_from_elements_at_0_K_eV": {"Pb": -0.18, "Ga": -0.9}, "in_equilibrium_with": ["solid PbAs₇ (structure by analogy)", "solid Pb₃As₂ from Alexandria", "solid GaAs from the Materials Project"]}, "unpaired_electrons": {"+1": 0, "0": 1, "-1": 0}, "capture_of_a_carrier": {"check_of_the_relaxation_energy": {"method": "r²SCAN in VASP, on its own structures, corrected for each cell's size", "in_the_first_supercell_at_one_k_point_eV": 0.14, "in_96_atoms_with_four_k_points_eV": 0.15}, "charge_before": 0, "captures": "hole", "zero_phonon_line_eV": 1.23, "relaxation_energy_eV": 0.14, "mean_phonon_energy_meV": 26, "huang_rhys_factor": 5.3, "classical_barrier_to_nonradiative_capture_eV": 2.13, "emission_peak_if_radiative_eV": 1.09, "emission_width_at_300_K_eV": 0.21}}, "bader_charges": {"method": "Bader's partition of r²SCAN's density in our DFT code, on VASP's structures and spins, in units of e. They are usually much smaller than formal charges.", "by_the_cell's_charge": {"+1": {"guest": 0.61, "atom_that_it_replaces": 0.77, "nearest_neighbours": [{"element": "As", "count": 4, "mean_charge": -0.98, "in_the_perfect_crystal": -1.1}]}, "0": {"guest": 0.59, "atom_that_it_replaces": 0.77, "nearest_neighbours": [{"element": "As", "count": 4, "mean_charge": -1.08, "in_the_perfect_crystal": -1.1}]}, "−1": {"guest": 0.58, "atom_that_it_replaces": 0.77, "nearest_neighbours": [{"element": "As", "count": 4, "mean_charge": -1.16, "in_the_perfect_crystal": -1.1}]}}}, "second_code": {"method": "Our DFT code repeated the stable states in r²SCAN as single points on VASP's structures and spins, with its own PAW files and its own energies of the elements. It then searched each for a lower electronic state, with the spin free and the atoms held. The structures, the band edges, any change in a larger supercell and any hydrogen-like estimate are taken from the first calculation, so those aren't checked.", "levels_above_valence_band": {"(+1/0)": {"VASP_eV": 1.23, "dft_eV": 1.24, "difference_as_percent_of_the_gap": 0.5}, "(0/−1)": {"VASP_eV": 1.65, "dft_eV": 1.65, "difference_as_percent_of_the_gap": 0.3}}, "formation_energy_from_the_elements_in_mid_gap": {"VASP_eV": 1.69, "dft_eV": 1.7, "difference_as_percent": 0.8}, "search_by_charge": {"+1": "It found no state more than 0.05 eV lower.", "0": "It found no state more than 0.05 eV lower.", "−1": "It found no state more than 0.05 eV lower."}}, "g0w0": {"method": "Our DFT code ran G₀W₀ from r²SCAN, without spin–orbit coupling, on the host's own cell, with a k-mesh of 3×3×3, and on the defect's closed shells, with the supercell's 48 sites and one k-point. A closed shell's quasiparticle gives the level with the atoms held, and our own code corrects that for the cell's size, taking its charge as a point. VASP's energy of the relaxation that follows is added where an electron leaves, and subtracted where one arrives. A level that takes several electrons at once is the mean of its steps. These levels weren't converged in the cell's size or checked against measurements, and a d or f level can depend strongly on the functional from which G₀W₀ starts.", "host's_gap_eV": 1.77, "levels": {"(+1/0)": {"r²SCAN's_level_as_percent_of_HSE06's_gap": 74, "G₀W₀'s_level_above_its_valence_band_eV": 1.39, "as_percent_of_its_gap": 79, "steps": [{"from_charge": 1, "to_charge": 0, "G₀W₀'s_level_with_the_atoms_held_eV": 1.57, "r²SCAN's_relaxation_energy_eV": 0.16, "change_in_a_larger_supercell_eV": -0.01}]}, "(0/−1)": {"r²SCAN's_level_as_percent_of_HSE06's_gap": 99, "G₀W₀'s_level_above_its_valence_band_eV": 1.75, "as_percent_of_its_gap": 99, "steps": [{"from_charge": -1, "to_charge": 0, "G₀W₀'s_level_with_the_atoms_held_eV": 1.25, "r²SCAN's_relaxation_energy_eV": 0.49, "change_in_a_larger_supercell_eV": 0.01}]}}}}, "HSE06": {"method": {"name": "HSE06 supercell at one k-point, with the atoms relaxed from where r²SCAN left them after a search in PBEsol, and corrected for its size, with r²SCAN's changes of energy in a larger supercell of 96 atoms at four k-points", "program": "Our DFT code, after the semilocal runs in VASP 6.6.1, with our own scripts for the search, the relaxations and the size correction", "known_error": "As it's run here, 19 levels of single donors were 0.10 eV from measured ones on average, or 32% of their mean depth. It gave no value for 1 more, which may be the harder ones. The tests of the method as it's run here weren't blind: the calculation, and our rules for which values count, were refined after results on those cases had been seen, though nothing was fitted to them. With an earlier build of VASP, no larger supercell and the atoms held, a blind test missed our pass mark on 20 donors, whose depths were 0.13 eV from measured ones on average (59% of the mean depth)."}, "values": {"host_band_gap_eV": 1.67, "stable_charges": [1, 0, -1], "transition_levels": [{"charges": "+1/0", "above_valence_band_eV": 1.35, "below_conduction_band_eV": 0.32}, {"charges": "0/-1", "above_valence_band_eV": 1.67, "below_conduction_band_eV": 0.01}], "capture_of_a_carrier": {"check_of_the_relaxation_energy": {"method": "r²SCAN in VASP, on its own structures, corrected for each cell's size", "in_the_first_supercell_at_one_k_point_eV": 0.14, "in_96_atoms_with_four_k_points_eV": 0.15}, "charge_before": 0, "captures": "hole", "zero_phonon_line_eV": 1.35, "relaxation_energy_eV": 0.18, "mean_phonon_energy_meV": 26, "huang_rhys_factor": 7.0, "classical_barrier_to_nonradiative_capture_eV": 1.9, "emission_peak_if_radiative_eV": 1.17, "emission_width_at_300_K_eV": 0.24}}}, "DD-RSH-CAM": {"method": {"name": "DD-RSH-CAM supercell at one k-point, with the atoms relaxed from where r²SCAN left them after a search in PBEsol, and corrected for its size, with r²SCAN's changes of energy in a larger supercell of 96 atoms at four k-points", "program": "Our DFT code, after the semilocal runs in VASP 6.6.1, with our own scripts for the search, the relaxations and the size correction", "known_error": "As it's run here, 20 levels of single donors were 0.15 eV from measured ones on average, or 50% of their mean depth, and mostly too deep. The tests of the method as it's run here weren't blind: the calculation, and our rules for which values count, were refined after results on those cases had been seen, though nothing was fitted to them. With an earlier build of VASP, no larger supercell and the atoms held, a blind test missed our pass mark on 17 donors, whose depths were 0.19 eV from measured ones on average (79% of the mean depth)."}, "values": {"host_band_gap_eV": 1.89, "stable_charges": [1, 0, -1], "transition_levels": [{"charges": "+1/0", "above_valence_band_eV": 1.43, "below_conduction_band_eV": 0.46}, {"charges": "0/-1", "above_valence_band_eV": 1.71, "below_conduction_band_eV": 0.18}]}}}, "formation_energy_from_the_elements_in_mid_gap": {"about": "The guest comes from its element at 0 K, and any atom that it replaces returns to its own, so no compound limits their chemical potentials. The Fermi level is in the middle of HSE06's gap, and each method has its own lowest charge there. The elements have r²SCAN's structures and magnetic orders in each method, but for weak moments and moves worth under 0.05 eV, and any change that r²SCAN found in a larger supercell is added in each. Unless it's noted otherwise, the r²SCAN and rev-vdW-DF2 values are VASP's, shifted by our DFT code's difference from it on single points in r²SCAN. The HSE06 value comes from the same code and supercells as its levels, with no dispersion forces. The rev-vdW-DF2 value comes from single points in VASP on r²SCAN's structures and spins, at each charge within 0.5 eV of the lowest in r²SCAN. HSE06's and rev-vdW-DF2's formation energies haven't been checked against measurements.", "r²SCAN": {"program": "VASP, shifted towards our DFT code", "charge": 1, "energy_eV": 1.7}, "HSE06": {"program": "our DFT code", "charge": 1, "energy_eV": 1.77, "by_charge_with_fermi_level_at_valence_band_top_eV": {"+1": 0.94, "0": 2.29, "−1": 3.95}}, "rev-vdW-DF2": {"program": "VASP, shifted towards our DFT code", "charge": 1, "energy_eV": 1.79}, "agreement": {"on_the_sign": "they agree", "spread_eV": 0.09, "spread_as_percent_of_the_mean_size": 5}}, "explaining_quantities": {"about": "These are for the first supercell, and the charges that came out stable, except those whose energy is only an estimate. Each functional relaxes from the last one's structure, and stops once it's predicted to gain under 8 meV more (16 in r²SCAN, after its first step), so distances may be a few hundredths of an Å off its own minimum, or still the last one's. One k-point can split bonds that should be equal, by as much as 6% for a soft centre in a narrow gap, and so a splitting of that size doesn't show a real distortion. A guest's move off its site may be false too. Orbitals are Kohn–Sham ones at the supercell's one k-point, which misses the band edges, and count from that functional's own valence-band top with no correction for the cell's charge, so they aren't transition levels. The nearest atoms needn't all be bonded.", "host_band_edges_on_r²SCAN's_structure_with_the_mean_potentials_aligned": {"r²SCAN": {"valence_band_top_eV": 0.0, "conduction_band_bottom_eV": 1.28}, "HSE06": {"valence_band_top_eV": -0.18, "conduction_band_bottom_eV": 1.49}}, "host_static_permittivity_in_r²SCAN_principal_values": [12.6, 12.6, 12.6], "r²SCAN": {"moments_and_shares": "within VASP's atomic spheres", "nearest_atoms_of_the_replaced_atom_Å": {"As": [2.46, 2.46, 2.46, 2.46]}, "by_charge": {"+1": {"no_atom_moved_in_this_functional": true, "nearest_atoms_Å": {"As": [2.66, 2.66, 2.67, 2.68]}, "guest_off_its_site_Å": 0.02, "largest_move_of_a_host_atom_Å": 0.22, "the_cell's_moment_μB": 0, "highest_filled_orbital": {"eV": -0.7, "percent_on_the_guest": 2}, "lowest_empty_orbital": {"eV": 1.28, "percent_on_the_guest": 23}}, "0": {"no_atom_moved_in_this_functional": true, "nearest_atoms_Å": {"As": [2.74, 2.74, 2.74, 2.74]}, "guest_off_its_site_Å": 0.02, "largest_move_of_a_host_atom_Å": 0.29, "the_cell's_moment_μB": 1, "moment_on_the_guest_μB": 0.09, "highest_filled_orbital": {"eV": 1.11, "percent_on_the_guest": 22}, "lowest_empty_orbital": {"eV": 1.43, "percent_on_the_guest": 21}}, "-1": {"nearest_atoms_Å": {"As": [2.79, 2.8, 2.81, 3.03]}, "guest_off_its_site_Å": 0.46, "largest_move_of_a_host_atom_Å": 1.03, "the_cell's_moment_μB": 0, "highest_filled_orbital": {"eV": 0.91, "percent_on_the_guest": 16}, "lowest_empty_orbital": {"eV": 1.9, "percent_on_the_guest": 5}}}}, "HSE06": {"moments_and_shares": "Hirshfeld's and Voronoi's, in our DFT code", "nearest_atoms_of_the_replaced_atom_Å": {"As": [2.46, 2.46, 2.46, 2.46]}, "by_charge": {"+1": {"nearest_atoms_Å": {"As": [2.64, 2.64, 2.65, 2.65]}, "guest_off_its_site_Å": 0.0, "largest_move_of_a_host_atom_Å": 0.2, "the_cell's_moment_μB": 0, "highest_filled_orbital": {"eV": -0.74, "percent_on_the_guest": 1}, "lowest_empty_orbital": {"eV": 1.74, "percent_on_the_guest": 13}}, "0": {"no_atom_moved_in_this_functional": true, "nearest_atoms_Å": {"As": [2.74, 2.74, 2.74, 2.74]}, "guest_off_its_site_Å": 0.02, "largest_move_of_a_host_atom_Å": 0.29, "the_cell's_moment_μB": 1, "moment_on_the_guest_μB": 0.1, "highest_filled_orbital": {"eV": 1.22, "percent_on_the_guest": 14}, "lowest_empty_orbital": {"eV": 1.79, "percent_on_the_guest": 12}}, "-1": {"nearest_atoms_Å": {"As": [2.79, 2.79, 2.8, 2.98]}, "guest_off_its_site_Å": 0.49, "largest_move_of_a_host_atom_Å": 1.0, "the_cell's_moment_μB": 0, "highest_filled_orbital": {"eV": 0.98, "percent_on_the_guest": 10}, "lowest_empty_orbital": {"eV": 2.22, "percent_on_the_guest": 5}}}}, "DD-RSH-CAM": {"moments_and_shares": "Hirshfeld's and Voronoi's, in our DFT code", "nearest_atoms_of_the_replaced_atom_Å": {"As": [2.46, 2.46, 2.46, 2.46]}, "by_charge": {"+1": {"nearest_atoms_Å": {"As": [2.64, 2.64, 2.65, 2.65]}, "guest_off_its_site_Å": 0.0, "largest_move_of_a_host_atom_Å": 0.19, "the_cell's_moment_μB": 0, "highest_filled_orbital": {"eV": -0.73, "percent_on_the_guest": 1}, "lowest_empty_orbital": {"eV": 1.85, "percent_on_the_guest": 13}}, "0": {"nearest_atoms_Å": {"As": [2.72, 2.72, 2.72, 2.73]}, "guest_off_its_site_Å": 0.02, "largest_move_of_a_host_atom_Å": 0.28, "the_cell's_moment_μB": 1, "moment_on_the_guest_μB": 0.11, "highest_filled_orbital": {"eV": 1.28, "percent_on_the_guest": 13}, "lowest_empty_orbital": {"eV": 1.91, "percent_on_the_guest": 12}}, "-1": {"nearest_atoms_Å": {"As": [2.78, 2.78, 2.8, 2.96]}, "guest_off_its_site_Å": 0.52, "largest_move_of_a_host_atom_Å": 1.01, "the_cell's_moment_μB": 0, "highest_filled_orbital": {"eV": 1.01, "percent_on_the_guest": 10}, "lowest_empty_orbital": {"eV": 2.26, "percent_on_the_guest": 5}}}}}, "structure": {"host": {"relaxed_in": "r²SCAN", "relaxed_by": "our DFT code", "cell": {"a": 5.671}, "sites": [["Ga", "3c", 0, 0.5, 0.5], ["Al", "1a", 0, 0, 0], ["As", "4e", 0.2498, 0.2498, 0.2498]], "starting_structure": "an ordered model of a disordered alloy, made by putting other elements into a structure from the Materials Project or the Crystallography Open Database and relaxing it with the learned potential PET-OMat"}, "defect_in_r²SCAN": {"supercell_vectors_Å": [[-5.671, -5.671, 5.671], [-5.671, 5.671, 5.671], [-5.671, 0.0, -11.342]], "the_16_nearest_atoms_from_the_guest_by_charge_Å": {"+1": [["As", 1.55, -1.52, -1.53], ["As", -1.55, -1.52, 1.55], ["As", -1.54, 1.55, -1.53], ["As", 1.54, 1.55, 1.54], ["Al", -0.03, -2.85, -2.87], ["Al", 0.03, -2.85, 2.88], ["Ga", -2.88, -2.86, -0.03], ["Ga", 2.89, -2.86, 0.04], ["Ga", -2.88, 0.05, 2.87], ["Ga", 2.89, 0.05, -2.87], ["Ga", -2.88, -0.01, -2.88], ["Al", 0.01, 2.9, -2.87], ["Ga", 2.89, -0.01, 2.88], ["Al", -0.01, 2.9, 2.88], ["Ga", -2.88, 2.9, 0.02], ["Ga", 2.89, 2.9, -0.02]], "0": [["As", 1.58, -1.58, -1.58], ["As", 1.56, 1.6, 1.58], ["As", -1.57, 1.6, -1.57], ["As", -1.58, -1.58, 1.58], ["Ga", 2.88, 0.03, -2.86], ["Ga", -2.88, 0.03, 2.86], ["Al", -0.02, -2.86, -2.88], ["Al", 0.01, -2.86, 2.89], ["Ga", 2.88, 0.02, 2.88], ["Ga", 2.89, -2.87, 0.01], ["Ga", -2.88, 0.02, -2.88], ["Ga", -2.9, -2.87, -0.01], ["Ga", 2.88, 2.9, 0.0], ["Al", 0.0, 2.91, -2.88], ["Al", -0.01, 2.91, 2.88], ["Ga", -2.89, 2.9, 0.01]], "-1": [["As", 1.18, 1.73, 1.85], ["As", -1.84, 1.72, -1.2], ["As", -1.76, -1.31, 1.74], ["As", 1.69, -1.85, -1.71], ["Ga", 2.61, 0.2, -2.62], ["Ga", 2.61, -2.74, 0.32], ["Al", -0.33, -2.74, -2.64], ["Ga", 2.53, 3.04, 0.33], ["Al", -0.35, 3.05, -2.57], ["Ga", 2.54, 0.21, 3.17], ["Ga", -3.17, 0.22, -2.56], ["Al", -0.33, -2.68, 3.14], ["Ga", -3.16, -2.68, 0.31], ["As", 3.93, 1.6, -1.09], ["As", 1.08, 1.59, -3.94], ["Ga", -3.13, 0.18, 3.09]]}}}, "notes": {"on all the methods": ["Charges from +1 to −1 were calculated, in a supercell of 48 atoms whose images lie 9.8 Å apart. There, at one mean-value k-point, away from Γ, VASP relaxed 41 defect structures with PBEsol, and then, with r²SCAN, the best at each charge that the defect held. A relaxation stops, often at its first step in the second functional, once it is predicted to gain under 4 meV more in the first or 8 meV in the second (16 after its first step), and that gain is counted. One that runs out of steps may have up to 50 meV left. The size correction (after Kumagai and Oba) uses a static permittivity of 12.6. Of the structures in PBEsol, 28 began from random distortions, at charges of +1, 0 and −1. Where PBEsol left other forms near the best there, the lowest few were relaxed in r²SCAN too. Last, two in PBEsol began from the best structure of a nearby charge. That stage found no clearly lower state that is counted. Since the first supercell's size can decide between close structures, one more of them, at a charge of −1, was relaxed in r²SCAN in a larger one too. No clearly lower state came of that.", "Spin–orbit coupling is left out, and could move a level in the 6p shell of Pb by half an eV or more, though hardly one in its 6s shell.", "Only the nearest neighbours are listed, so longer bonds may be left out.", "Every value leaves out spin–orbit coupling, which in r²SCAN narrows the host's gap by 0.10 eV (8%).", "The host was relaxed with its symmetry kept. On a coarser k-mesh that both codes took, VASP's gap with the supercell's PAW files differs from our DFT code's in HSE06 by −0.017 eV (−1.0%), and in DD-RSH-CAM by −0.084 eV (−4.5%). The conduction-band bottom is set by our DFT code's gap, so depths below it from VASP's cells would change by as much against VASP's own.", "DD-RSH-CAM's share of exact exchange comes from the electronic permittivity in r²SCAN, and wasn't made self-consistent. Fitted to the screening in the random-phase approximation on r²SCAN's bands, its inverse range is 1.20 Å⁻¹.", "The search can still miss a lower structure. In 91 settled defects of a random sample, twelve further random starting structures at each charge that they held lowered the least energy at some Fermi level by over 0.1 eV in 11, in r²SCAN's first supercell. The median of those falls was 0.4 eV (17% of the gap), and the largest 1.9 eV. Counting unstable charges too, 27 of 424 states fell by over 0.1 eV. This record's values include no such further random structures.", "To scale any error here, 0.1 eV is 6% of this crystal's gap in HSE06. The tests and other runs of ours that the methods' notes cite mostly used earlier builds of the programs."], "on r²SCAN": ["Aligned by the mean electrostatic potential, HSE06's valence-band top lies 0.18 eV below r²SCAN's, and its conduction-band bottom 0.21 eV above r²SCAN's, whose gap is 1.28 eV with the supercell's settings. Unless it is said below, a deep level stays put while those edges move, so its depth changes by that edge's shift.", "With r²SCAN, VASP also relaxed the states that are stable or nearly so in a larger supercell, of 96 atoms whose images lie 13.9 Å apart, and corrected them likewise. That changed their energies by −0.02 eV at +1, −0.02 eV at 0 and −0.02 eV at −1. In that cell they and the perfect crystal were last relaxed with four k-points in place of one, which by itself changed their energies by up to 0.07 eV. The results include those changes, while the structures and the relaxation that follows a capture are the first cell's. Any other charge takes the change of the nearest one that was repeated. Counting from the valence-band top, the first cell alone gave (+1/0) at 1.24 eV; (0/−1) at 1.64 eV.", "At a charge of +1, it has 4 As at 2.67 Å, where Ga had 4 As at 2.46 Å. At a charge of 0, with one unpaired electron and 76% of the atoms' spin on one Pb and four As, it has 4 As at 2.74 Å, where Ga had 4 As at 2.46 Å. At a charge of −1, it has 4 As at 2.79 to 3.03 Å, where Ga had 4 As at 2.46 Å, and lies 0.5 Å off the site, and one As atom has moved 1.0 Å away from the defect's site.", "These energies put the crystal 3 meV per atom above its competing phases of other formulas, which is within the functional's error, so it is taken as level with them, which narrows the chemical potentials' range or fixes them.", "At a charge of 0 the defect can capture a hole from the valence-band top, which frees 1.23 eV. The atoms then move, by 1.5 amu^½ Å in mass-weighted distance, and give 0.14 eV to phonons, so the emission peaks at 1.09 eV. Of that relaxation, 0.03 eV is the correction for the cell's size, mostly for the ions' polarisation beyond it. The motion and its forces are only those within the cell. By the forces that set off that motion, the phonons' mean energy is 26 meV, and so the Huang–Rhys factor is 5.3. That makes the band 0.14 eV wide at half its height in the cold, and 0.21 eV at 300 K. The two states' parabolas cross 2.1 eV up, which is the classical barrier to capture without light. Any error in HSE06's gap passes into these energies. Stiff modes rule the phonons' mean energy, so the Huang–Rhys factor is a lower bound. In our tests of an earlier version of this method in GaN, emission peaks were 0.15 to 0.9 eV too low, or 4 to 26% of its gap.", "The level (0/−1) lies inside r²SCAN's own conduction band, and would leave the gap if it moved with that edge to HSE06's. The level (0/−1) lies so near the conduction-band bottom that the charge −1 may not be stable.", "The chemical potentials rest on energies at 0 K in r²SCAN, by our DFT code, of the elements, the host and any competing phases, each relaxed within its symmetry and searched for lower magnetic states in small cells. Those phases were picked from lists of known and predicted crystals by earlier calculations and learned potentials' estimates, so one may have been missed. Unmeasured cells that seem to be only the host with a little of the guest weren't counted.", "The potentials depend on a compound of which our lists have no measured structure. If it isn't really so stable, the defect would usually cost less."], "on HSE06": ["Our DFT code then relaxed the perfect cell and three of the defect's structures in HSE06, on the same lattice. The perfect cell's atoms hardly moved. The valence-band top and the gap of 1.67 eV are HSE06's by our DFT code for the crystal's own cell, whose atoms were relaxed likewise, but on a k-mesh and with its symmetry kept. That hardly changed the gap.", "At each structure's end our DFT code searched for a lower electronic state, with the net spin free. The atoms were held in that search, so it can miss a state that is lower only once they have moved. For the states that count it found none more than 0.03 eV lower.", "With r²SCAN, VASP also relaxed the states that are stable or nearly so in a larger supercell, of 96 atoms whose images lie 13.9 Å apart, and corrected them likewise. That changed their energies by −0.02 eV at +1, −0.02 eV at 0 and −0.02 eV at −1. In that cell they and the perfect crystal were last relaxed with four k-points in place of one, which by itself changed their energies by up to 0.07 eV. HSE06 wasn't run in that cell, and its energies at those charges are given the same changes. Any other charge takes the change of the nearest one that was repeated.", "As the Fermi level rises through the gap, the defect's charge goes from +1 to 0, then −1. (+1/0) lies 1.35 eV above the valence-band top and 0.32 eV below the conduction-band bottom. (0/−1) lies 1.67 eV above the valence-band top and 0.01 eV below the conduction-band bottom.", "Counting from the valence-band top, the study from r²SCAN's energies, in the same gap, has (+1/0) at 1.23 eV; (0/−1) at 1.65 eV.", "At a charge of +1, it has 4 As at 2.65 Å, where Ga had 4 As at 2.46 Å. At a charge of 0, with one unpaired electron and 64% of the atoms' spin on four As and one Pb, it has 4 As at 2.74 Å, where Ga had 4 As at 2.46 Å. At a charge of −1, it has 4 As at 2.79 to 2.98 Å, where Ga had 4 As at 2.46 Å, and lies 0.5 Å off the site, and one As atom has moved 1.0 Å away from the defect's site.", "The defect's own relaxation in HSE06 gained 0.00 eV at +1, 0.00 eV at 0 and 0.01 eV at −1.", "At a charge of 0 the defect can capture a hole from the valence-band top, which frees 1.35 eV. The atoms then move, by 1.9 amu^½ Å in mass-weighted distance, and give 0.18 eV to phonons, so the emission peaks at 1.17 eV. Of that relaxation, 0.03 eV is the correction for the cell's size, mostly for the ions' polarisation beyond it. The motion and its forces are only those within the cell. By the forces that set off that motion, the phonons' mean energy is 26 meV, and so the Huang–Rhys factor is 7.0. That makes the band 0.16 eV wide at half its height in the cold, and 0.24 eV at 300 K. The two states' parabolas cross 1.9 eV up, which is the classical barrier to capture without light. Any error in HSE06's gap passes into these energies. Stiff modes rule the phonons' mean energy, so the Huang–Rhys factor is a lower bound. This hybrid's light, as it's calculated here, wasn't checked against measurement.", "The level (0/−1) lies so near the conduction-band bottom that the charge −1 may not be stable."], "on DD-RSH-CAM": ["Our DFT code then relaxed the perfect cell and three of the defect's structures in DD-RSH-CAM, on the same lattice. The perfect cell's atoms moved by up to 0.01 Å, which gained 0.01 eV, and the defect's structures were given the same moves beforehand. The valence-band top and the gap of 1.89 eV are DD-RSH-CAM's by our DFT code for the crystal's own cell, whose atoms were relaxed likewise, but on a k-mesh and with its symmetry kept. That widened the gap by 0.01 eV. DD-RSH-CAM's share of exact exchange falls from 100% at short range to 9% at long range, which is the inverse of the crystal's electronic permittivity, and is half way between at 0.4 Å.", "At each structure's end our DFT code searched for a lower electronic state, with the net spin free. The atoms were held in that search, so it can miss a state that is lower only once they have moved. For the states that count it found none more than 0.03 eV lower.", "With r²SCAN, VASP also relaxed the states that are stable or nearly so in a larger supercell, of 96 atoms whose images lie 13.9 Å apart, and corrected them likewise. That changed their energies by −0.02 eV at +1, −0.02 eV at 0 and −0.02 eV at −1. In that cell they and the perfect crystal were last relaxed with four k-points in place of one, which by itself changed their energies by up to 0.07 eV. DD-RSH-CAM wasn't run in that cell, and its energies at those charges are given the same changes. Any other charge takes the change of the nearest one that was repeated.", "Counting from the valence-band top, the study from r²SCAN's energies, in HSE06's gap of 1.7 eV, has (+1/0) at 1.23 eV; (0/−1) at 1.65 eV. That puts (+1/0) 0.44 eV and (0/−1) 0.03 eV below HSE06's conduction-band bottom.", "At a charge of +1, it has 4 As at 2.64 Å, where Ga had 4 As at 2.46 Å. At a charge of 0, with one unpaired electron and 62% of the atoms' spin on four As and one Pb, it has 4 As at 2.72 Å, where Ga had 4 As at 2.46 Å. At a charge of −1, it has 4 As at 2.78 to 2.96 Å, where Ga had 4 As at 2.46 Å, and lies 0.5 Å off the site, and one As atom has moved 1.0 Å away from the defect's site.", "The defect's own relaxation in DD-RSH-CAM gained 0.01 eV at +1, 0.00 eV at 0 and 0.01 eV at −1.", "Of that relaxation, 0.03 eV is the correction for the cell's size, mostly for the ions' polarisation beyond it. The motion and its forces are only those within the cell. By the forces that set off that motion, the phonons' mean energy is 28 meV, and so the Huang–Rhys factor is 5.7. That makes the band 0.16 eV wide at half its height in the cold, and 0.22 eV at 300 K. The two states' parabolas cross 2.6 eV up, which is the classical barrier to capture without light. Any error in DD-RSH-CAM's gap passes into these energies. Stiff modes rule the phonons' mean energy, so the Huang–Rhys factor is a lower bound. This hybrid's light, as it's calculated here, wasn't checked against measurement."]}, "run_times": ["HSE06 single point, with a search for lower states, in our DFT code, 2 runs (48 atoms): 67 to 113 s each on 8 vCPUs (AMD EPYC).", "HSE06 relaxation, with a search for lower states, in our DFT code, 4 runs (48 atoms): 70 to 706 s each on 8 vCPUs (AMD EPYC, Intel Xeon).", "HSE06 band edges of the host in our DFT code (8 atoms): 5 s on 16 vCPUs (AMD EPYC).", "HSE06 relaxation of the host's own cell in our DFT code (8 atoms): 14 s on 8 vCPUs (AMD EPYC).", "HSE06 band edges of the host in our DFT code (8 atoms): 12 s on 8 vCPUs (AMD EPYC).", "DD-RSH-CAM single point, with a search for lower states, in our DFT code, 2 runs (48 atoms): 80 to 141 s each on 8 vCPUs (AMD EPYC).", "DD-RSH-CAM relaxation, with a search for lower states, in our DFT code, 4 runs (48 atoms): 105 to 1,142 s each on 8 vCPUs (AMD EPYC, Intel Xeon).", "DD-RSH-CAM band edges of the host in our DFT code (8 atoms): 8 s on 16 vCPUs (AMD EPYC).", "DD-RSH-CAM relaxation of the host's own cell in our DFT code (8 atoms): 29 s on 8 vCPUs (Intel Xeon).", "DD-RSH-CAM band edges of the host in our DFT code (8 atoms): 76 s on 8 vCPUs (Intel Xeon).", "HSE06 single point of a reference in our DFT code, 2 runs (1 to 4 atoms): 15 to 23 s each on 8 vCPUs (AMD EPYC).", "r²SCAN single point, with a search for lower states, in our DFT code, 4 runs (48 atoms): 27 to 147 s each on 8 vCPUs (AMD EPYC, Intel Xeon).", "r²SCAN single point of a reference in our DFT code, 2 runs (1 to 4 atoms): 4 s each on 8 vCPUs (AMD EPYC, Intel Xeon).", "G₀W₀ of the host in our DFT code (8 atoms): 9 s on 16 vCPUs (AMD EPYC).", "G₀W₀ of a doped supercell in our DFT code, 2 runs (48 atoms): 43 to 88 s each on 16 vCPUs (AMD EPYC)."]}